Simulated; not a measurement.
{"formula": "C16H10FNOS", "space_group": "P-1", "property": "refractive index and optical absorption", "method": {"name": "r²SCAN+rVV10 by independent particles, moved to HSE06's gap, without excitons, local fields, phonons or spin–orbit coupling", "program": "dft", "known_error": "In our tests on three crystals of molecules or rare-gas atoms the refractive index was 6 to 9% too high, partly because their relaxed cells are denser than the measured ones."}, "notes": ["Local fields, which are strong in a molecule or a molecular ion, would lower the index most along its bonds, and can halve the birefringence, though they hardly changed a carbonate's.", "The onsets rest on HSE06's gap, which is too narrow in such crystals, and leave out excitons, which lower a real edge and so take back much of that error, or reverse it. In our two tests, that gap lay 0.3 and 0.4 eV above the measured edge of absorption.", "Coordinates of k are in the reciprocal axes of the conventional cell.", "The remaining notes are on the crystal's structure and ground state.", "In a crystal of molecules, the gap in r²SCAN+rVV10 was typically 35 to 45% narrower than by G₀W₀ in our tests."], "structure": {"cell": {"a": 8.699, "b": 8.951, "c": 9.411, "alpha": 86.97, "beta": 75.43, "gamma": 66.29}, "sites": [["C", "2i", 0.033, 0.0985, 0.3017], ["C", "2i", 0.047, 0.1681, 0.4249], ["C", "2i", 0.0978, 0.6784, 0.5063], ["C", "2i", 0.1038, 0.6107, 0.3676], ["C", "2i", 0.1625, 0.9532, 0.2339], ["C", "2i", 0.1947, 0.0897, 0.4785], ["C", "2i", 0.2113, 0.5331, 0.0406], ["C", "2i", 0.2137, 0.481, 0.9035], ["C", "2i", 0.2458, 0.4824, 0.2937], ["C", "2i", 0.2565, 0.3166, 0.879], ["C", "2i", 0.2546, 0.4214, 0.1488], ["C", "2i", 0.2985, 0.2022, 0.983], ["C", "2i", 0.2994, 0.2558, 0.1181], ["C", "2i", 0.3086, 0.8753, 0.2882], ["C", "2i", 0.3251, 0.9444, 0.4097], ["C", "2i", 0.427, 0.7365, 0.7665], ["H", "2i", -0.0045, 0.662, 0.3181], ["H", "2i", 0.0814, 0.8411, 0.7394], ["H", "2i", 0.1509, 0.9023, 0.1372], ["H", "2i", 0.2092, 0.1401, 0.5737], ["H", "2i", 0.1791, 0.6611, 0.0624], ["H", "2i", 0.1846, 0.5641, 0.8166], ["H", "2i", 0.3282, 0.0753, 0.958], ["H", "2i", 0.3319, 0.1685, 0.2012], ["H", "2i", 0.4091, 0.7605, 0.2363], ["H", "2i", 0.4393, 0.8843, 0.4513], ["O", "2i", 0.2191, 0.6068, 0.5651], ["N", "2i", 0.3087, 0.8316, 0.849], ["S", "2i", 0.4244, 0.3958, 0.3745], ["F", "2i", 0.2603, 0.2642, 0.7456]], "relaxed_in": "r²SCAN+rVV10", "starting_structure": "a measured one from the Crystallography Open Database"}, "values": {"refractive_index_at_long_wavelengths": 1.87, "electronic_permittivity": 3.51, "refractive_index_at_589_nm": 1.97, "refractive_index_at_589_nm_by_polarisation": {"at 39° from b": 1.6, "at 37° from c": 1.94, "at 51° from b": 2.31}, "birefringence_at_long_wavelengths": 0.562, "birefringence_at_589_nm": 0.709, "abbe_number": 10, "onset_of_direct_absorption_at_1_per_μm_eV": 3.33, "onset_above_band_gap_eV": 0.13, "onset_of_direct_absorption_at_10_per_μm_eV": 3.37, "direct_absorption_at_589_nm_per_μm": 0, "efficiency_of_an_ideal_solar_cell_0.5_μm_thick_by_direct_absorption_percent": 2.0}, "ground_state": {"method": "r²SCAN+rVV10", "program": "dft", "energy_above_hull_meV_per_atom": 300, "magnetic_order": "none"}, "notes_on_the_results": {"notes": ["Every transition is moved up by 0.72 eV, which makes the least direct gap 3.33 eV, as in HSE06. The band gap in HSE06 is 3.20 eV, and without phonons nothing is absorbed between the two.", "The transition across r²SCAN+rVV10's least direct gap, at the zone-boundary point k = (0, 0.5, −0.5), is forbidden or nearly so: its Kane energy 2|p|²/m is under 0.01 eV. The first transition at that point whose mean Kane energy is 1 eV or more lies 0.20 eV higher. But absorption is strong just above that gap, so the transition across the least direct gap doesn't describe the edge.", "Some polarisation reaches 1 per μm at 3.33 eV, and at 3.58 eV all of them do, a spread of 0.25 eV. The first polarisation lies at 48° from b and the last at 36° from c, 84° apart.", "Up to 10 eV, the mean ε₂, smoothed by 0.1 eV, has peaks of 3.8 at 3.5 eV, 4.6 at 6.1 eV, 1.9 at 7.7 eV and 1.6 at 8.6 eV.", "Sunlight (AM1.5G) offers 1.1 mA/cm² above the band gap of 3.20 eV, of which a film 500 nm thick on a mirror, with no reflection at its front, absorbs 0.8 by direct transitions. With only the radiative loss of a perfect absorber with that gap, a film's efficiency would be 2.0%.", "The remaining notes are on the crystal's structure and ground state.", "Its volume ends 9% smaller than in the measured structure from which it began. The calculation leaves out thermal and zero-point expansion."]}, "run_times": {"this_property": ["HSE06 single point with band energies (60 atoms, 18 k-points, bands at 7 k-points): 49 s on 32 vCPUs (Intel Xeon).", "r²SCAN+rVV10 single point with independent-particle optics (60 atoms, 36 k-points, 250 bands, k·p interpolation between the k-points): 50 s on 16 vCPUs (AMD EPYC).", "r²SCAN+rVV10 single point with independent-particle optics (60 atoms, 36 k-points, 1 k-point for the optics, 86 empty bands): 36 s on 16 vCPUs (AMD EPYC).", "Together these used 49 vCPU-minutes."]}}